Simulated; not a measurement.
{"formula": "C2H6N10", "space_group": "P-1", "property": "refractive index and optical absorption", "method": {"name": "r²SCAN+rVV10 by independent particles, moved to HSE06's gap, without excitons, local fields, phonons or spin–orbit coupling", "program": "dft", "known_error": "In our tests on three crystals of molecules or rare-gas atoms the refractive index was 6 to 9% too high, partly because their relaxed cells are denser than the measured ones."}, "notes": ["Local fields, which are strong in a molecule or a molecular ion, would lower the index most along its bonds, and can halve the birefringence.", "The onsets rest on HSE06's gap, which is too narrow in such crystals, and leave out excitons, which lower a real edge and so take back much of that error, or reverse it. In our two tests, that gap lay 0.3 and 0.4 eV above the measured edge of absorption.", "Coordinates of k are in the reciprocal axes of the conventional cell.", "The remaining notes are on the crystal's structure and ground state.", "In a crystal of molecules, the gap in r²SCAN+rVV10 was typically 35 to 45% narrower than by G₀W₀ in our tests."], "structure": {"cell": {"a": 5.157, "b": 7.071, "c": 9.94, "alpha": 102.67, "beta": 102.41, "gamma": 102.61}, "sites": [["C", "2i", 0.0851, 0.2402, 0.1645], ["C", "2i", 0.1705, 0.9144, 0.7195], ["H", "2i", 0.2501, 0.8661, 0.0253], ["H", "2i", 0.2291, 0.9662, 0.6333], ["H", "2i", 0.2683, 0.3747, 0.0359], ["H", "2i", 0.2787, 0.3749, 0.4915], ["H", "2i", 0.3831, 0.1703, 0.4406], ["H", "2i", 0.4769, 0.4163, 0.2123], ["N", "2i", 0.0876, 0.2057, 0.2939], ["N", "2i", 0.0863, 0.6988, 0.3844], ["N", "2i", 0.0999, 0.3593, 0.8393], ["N", "2i", 0.1357, 0.4049, 0.7217], ["N", "2i", 0.1433, 0.7725, 0.1937], ["N", "2i", 0.1689, 0.8594, 0.9202], ["N", "2i", 0.2594, 0.8091, 0.3323], ["N", "2i", 0.2938, 0.3504, 0.1349], ["N", "2i", 0.323, 0.2856, 0.4094], ["N", "2i", 0.3294, 0.956, 0.8482]], "relaxed_in": "r²SCAN+rVV10", "starting_structure": "a measured one from the Crystallography Open Database"}, "values": {"refractive_index_at_long_wavelengths": 1.69, "electronic_permittivity": 2.85, "refractive_index_at_589_nm": 1.71, "refractive_index_at_589_nm_by_polarisation": {"at 31° from b": 1.47, "at 13° from c": 1.81, "at 39° from a": 1.83}, "birefringence_at_long_wavelengths": 0.346, "birefringence_at_589_nm": 0.365, "abbe_number": 44, "onset_of_direct_absorption_at_1_per_μm_eV": 5.75, "onset_above_band_gap_eV": 0.05, "onset_of_direct_absorption_at_10_per_μm_eV": 6.04, "direct_absorption_at_589_nm_per_μm": 0, "efficiency_of_an_ideal_solar_cell_0.5_μm_thick_by_direct_absorption_percent": 0.0}, "ground_state": {"method": "r²SCAN+rVV10", "program": "dft", "energy_above_hull_meV_per_atom": 287, "magnetic_order": "none"}, "notes_on_the_results": {"notes": ["Every transition is moved up by 1.16 eV, which makes the least direct gap 5.74 eV, as in HSE06. The band gap in HSE06 is 5.70 eV, and without phonons nothing is absorbed between the two.", "The transition across r²SCAN+rVV10's least direct gap, at the zone-boundary point k = (0, 0.5, −0.5), is weak: its Kane energy 2|p|²/m is 0.14 eV, as a mean over polarisations. The first transition at that point whose mean Kane energy is 1 eV or more lies 1.48 eV higher.", "Some polarisation reaches 1 per μm at 5.74 eV, and at 5.95 eV all of them do, a spread of 0.21 eV. The first polarisation lies at 35° from c and the last at 40° from a, 76° apart.", "Up to 13 eV, the mean ε₂, smoothed by 0.1 eV, has peaks of 2.1 at 6.4 eV, 4.0 at 7.2 eV, 6.9 at 8.2 eV and 1.8 at 9.4 eV.", "The remaining notes are on the crystal's structure and ground state.", "Its volume ends 5% smaller than in the measured structure from which it began. The calculation leaves out thermal and zero-point expansion."]}, "run_times": {"this_property": ["HSE06 single point with band energies (36 atoms, 24 k-points, bands at 5 k-points): 30 s on 16 vCPUs (Intel Xeon Platinum 8259CL).", "r²SCAN+rVV10 single point with independent-particle optics (36 atoms, 64 k-points, 148 bands, k·p interpolation between the k-points): 40 s on 16 vCPUs (Intel Xeon).", "r²SCAN+rVV10 single point with independent-particle optics (36 atoms, 64 k-points, 1 k-point for the optics, 58 empty bands): 29 s on 16 vCPUs (Intel Xeon).", "Together these used 26 vCPU-minutes."]}}